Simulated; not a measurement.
{"formula": "CsV4Se8O24Cl", "space_group": "I4", "property": "Bader charges", "method": {"name": "r²SCAN+U (U = 1 eV on V), with Bader's analysis of the density", "program": "our DFT code", "known_error": "In our tests on over 100 crystals, our DFT code's and VASP's mean charges of an element differed by 0.01 e in the median, and by about 0.3 e at most, in perchlorates, where our DFT code's match a calculation with all the electrons."}, "notes": ["Sites are numbered by element in the order of the structure's list, and are given only where an element's atoms differ by 0.05 e or more.", "A Bader charge is not an oxidation state: in a salt it's usually smaller, and in an alloy it also counts how the atoms share the space.", "Our own script averages the atoms' charges, and gives any maximum of the density on a bond between two like atoms of a non-metal or metalloid to those atoms.", "The remaining notes are on the crystal's structure and ground state.", "r²SCAN+U can choose the wrong magnetic order, or give one to a crystal that really has none.", "A U can give moments to a compound with one d electron that really has none, as it does the metal SrVO₃, and VO₂, whose ions really pair."], "caution": "The crystal's structure or ground state is in some doubt; see the notes after the results.", "values": {"mean_charges_e": {"Cs": 0.93, "V": 2.2, "Se": 2.11, "Cl": -0.66, "O": -1.08}, "charges_of_unlike_sites_e": {"O1": -1.05, "O2": -1.13, "O3": -1.12, "O4": -1.13, "O5": -1.12, "O6": -0.96}, "mean_basin_volumes_Å3": {"Cs": 43.2, "V": 7.1, "Se": 15.6, "Cl": 29.1, "O": 15.2}}, "structure": {"cell": {"a": 12.937, "c": 7.086}, "sites": [["Cs", "2a", 0, 0, 0.0025], ["V", "8c", 0.2432, 0.2536, 0.7889], ["Se", "8c", 0.0329, 0.2305, 0.5068], ["Se", "8c", 0.0532, 0.6581, 0.008], ["Cl", "2a", 0, 0, 0.5019], ["O", "8c", 0.0395, 0.3763, 0.5098], ["O", "8c", 0.1021, 0.7207, 0.1954], ["O", "8c", 0.1044, 0.7212, 0.8224], ["O", "8c", 0.1065, 0.2055, 0.6959], ["O", "8c", 0.1092, 0.2078, 0.3196], ["O", "8c", 0.2101, 0.2742, 0.0094]], "relaxed_in": "r²SCAN+U (U = 1 eV on V)", "starting_structure": "a measured one from the Crystallography Open Database"}, "ground_state": {"method": "r²SCAN+U", "program": "our DFT code", "energy_above_hull_meV_per_atom": 0, "magnetic_order": "ferromagnetic", "kind_of_order_is_decided_in_this_method": false}, "notes_on_the_results": {"notes": ["The remaining notes are on the crystal's structure and ground state.", "The magnetic order is undecided, since the lowest states are too close to rank with confidence.", "The gap depends on the order: in r²SCAN+U and on the same k-points, another state, with opposed spins and no net moment, has a gap that is 0.05 eV wider."]}, "run_times": {"this_property": ["Our DFT code, r²SCAN+U single point with Bader charges (38 atoms, 80 k-points, spin-polarised): 2.4 min on 16 vCPUs (AMD EPYC)."]}}